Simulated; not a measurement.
{"formula": "Ba2Rh3Bi5", "space_group": "Ibam", "property": "plasma frequency and Fermi velocity", "method": {"name": "r²SCAN+rVV10", "program": "The DFT code and BoltzTraP2 26.3.1", "known_error": "In our tests on 28 metals, its plasma frequencies missed the measured ones by 13% in the median and were mostly too high, most of all in the magnets Fe and FeSn, at 1.7 and 2.6 times the measured."}, "notes": ["BoltzTraP2 interpolated the bands from 4426 irreducible k-points. The sums over the Fermi surface are at 300 K, without spin–orbit coupling. The plasma frequency is Drude's, unscreened. All electrons are taken to have one mean free path λ, which isn't calculated. Correlations that make electrons heavier are left out."], "values": {"plasma_frequency_eV": 2.32, "rms_fermi_velocity_1e5_m_per_s": 3.57, "resistivity_times_mean_free_path_1e-16_ohm_m2": 34.6, "lowest_plasma_frequency_eV": 2.02, "highest_plasma_frequency_eV": 2.52, "resistivity_times_mean_free_path_along_best_axis_1e-16_ohm_m2": 30.8, "resistivity_times_mean_free_path_along_worst_axis_1e-16_ohm_m2": 41.9}, "structure": {"cell": {"a": 11.125, "b": 13.694, "c": 7.011}, "sites": [["Ba", "8j", 0.2414, 0.3587, 0], ["Rh", "4a", 0, 0, 0.25], ["Rh", "8j", 0.1094, 0.6311, 0], ["Bi", "4b", 0.5, 0, 0.25], ["Bi", "8g", 0, 0.2448, 0.25], ["Bi", "8j", 0.154, 0.0891, 0]], "relaxed_in": "r²SCAN+rVV10", "starting_structure": "a calculated one from the Alexandria database"}, "ground_state": {"method": "r²SCAN+rVV10", "program": "dft", "energy_above_hull_meV_per_atom": 57, "magnetic_order": "none"}, "notes_on_the_results": {"notes": ["The plasma frequency is 2.52 eV along b, 2.40 along c and 2.02 along a, with a root mean square of 2.32. On their own k-mesh, these sums have 0.43 states per eV and atom at the Fermi level.", "The resistivity times λ is 30.8 × 10⁻¹⁶ Ω m² along b, 32.8 along c and 41.9 along a, with a harmonic mean of 34.6."]}, "run_times": {"this_property": ["r²SCAN+rVV10 single point with band energies, 17 runs (20 atoms, 96 k-points): from 22 s (bands at 38 k-points) to 3.5 min (bands at 704 k-points) on 16 vCPUs, summing to 35 min.", "BoltzTraP2, band interpolation and Boltzmann transport, 5 runs (20 atoms): from 3 s (7 bands, 38 irreducible k-points) to 13 s (8 bands, 1,408 irreducible k-points) on 4 vCPUs (AMD EPYC), summing to 28 s.", "BoltzTraP2, band interpolation and Boltzmann transport (20 atoms, 8 bands, 4,426 irreducible k-points): 70 s on 32 vCPUs (AMD EPYC).", "Together these used 10 vCPU-hours."]}}